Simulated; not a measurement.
{"formula": "Ni15Zn4Al", "space_group": "P4/mmm", "property": "magnetic ground state among collinear orders", "method": {"name": "r²SCAN", "program": "dft", "known_error": "On metals of V to Ni other than oxides and halides in our tests, it told rightly whether a magnet has a net moment or is an antiferromagnet in 82 of 96, made strong magnets' net moments 14% too large on average, and gave moments to 13 of 22 that have no magnetic order. Its competing phases and elements may have used any of our builds. Put on one zero, their energies agreed within 0.13 meV per atom in nine of ten, but about one magnetic run in fifty ended in another state."}, "notes": ["The moments are spins alone, and a site's is that within a sphere whose radius is about 0.4 of its atom's shortest bond.", "A label such as Ni1 counts that element's sites, in the structure's order.", "Moments that are too large can reverse the polarisation's sign, as they do in iron.", "In our tests r²SCAN made most magnetic metals' net moments too large, a few by over half. A weak moment can be several times too large, and even a large one may not be real."], "caution": "Some of these results are doubtful; see the notes after them.", "structure": {"cell": {"a": 3.531, "c": 17.659}, "sites": [["Ni", "1a", 0, 0, 0], ["Ni", "2e", 0, 0.5, 0.5], ["Ni", "2g", 0, 0, 0.1997], ["Ni", "2g", 0, 0, 0.4], ["Ni", "4i", 0, 0.5, 0.0995], ["Ni", "4i", 0, 0.5, 0.2999], ["Zn", "2h", 0.5, 0.5, 0.2001], ["Zn", "2h", 0.5, 0.5, 0.3999], ["Al", "1c", 0.5, 0.5, 0]], "relaxed_in": "r²SCAN", "starting_structure": "a calculated one from the Alexandria database"}, "values": {"magnetic_order": "ferromagnetic", "kind_of_order_is_decided_in_this_method": true, "net_moment_μB_per_formula_unit": 6.77, "magnetisation_T": 0.36, "site_moments_μB": {"Ni1": 0.42, "Ni2": 0.54, "Ni3": 0.53, "Ni4": 0.53, "Ni5": 0.45, "Ni6": 0.54, "Al": -0.03}, "spin_polarisation_at_fermi_level_percent": -61, "list_of_orders": [{"order": "parallel spins", "energy_meV_per_magnetic_atom": 0}, {"order": "spins opposed in none of the Ni1–Ni5 pairs at 2.49 Å, half of the Ni1–Ni3 pairs at 3.53 Å and none of the Ni3–Ni4 pairs at 3.54 Å (0.5 μB on only 73% of the Ni)", "energy_meV_per_magnetic_atom": 15.5}, {"order": "spins opposed in none of the Ni1–Ni5 pairs at 2.49 Å, none of the Ni2–Ni2 pairs at 2.50 Å, none of the Ni1–Ni3 pairs at 3.53 Å and all of the Ni3–Ni4 pairs at 3.54 Å (0.5 μB on only 73% of the Ni)", "energy_meV_per_magnetic_atom": 16.5}]}, "ground_state": {"method": "r²SCAN", "program": "dft", "energy_above_hull_meV_per_atom": 18}, "notes_on_the_results": {"notes": ["By their coarse meshes of k-points, the list's energies can be several meV off.", "The polarisation is averaged over about 0.1 eV, and is negative since it favours the minority spin.", "This is the lowest state found from 45 collinear starts. The list's distances and energies, per Ni, are from rougher runs with fewer k-points, on the structure relaxed from parallel spins. With the two compared states relaxed and with the full k-points, the best other state lies 14.3 meV per Ni higher. The list leaves out further states, from +45 up."]}}